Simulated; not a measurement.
{"series": "O K edges: added H atoms in amorphous In–Ga–Zn oxide (In:Ga:Zn = 2:3:1)", "what_changes": "the site", "about": "These values are gathered from the members' own records, and the series may have further members that aren't given here. A pair of members is compared in the methods that have both. The methods disagree on it if two put it in opposite orders, each by more than any stated margin, and it's otherwise too close to tell if one is within that margin. Signs are counted likewise. A percentage is null where the mean size is within the margin. Agreement between methods doesn't show that they're right.", "quantities": [{"quantity": "the edge of a hydroxyl's O at charge +1, in eV", "methods_and_checks": ["Plane-wave PAW DFT in VASP 6.6.1, with the potentials In_d, Ga_d_GW, Zn, O and H, at 450 eV, in a periodic amorphous cell of about 72 metal atoms, made self-consistent at the one k-point (¼, ¼, ¼). Each run begins with a rough one in PBEsol, which in a charged cell gives a BRMIX warning, as it starts from neutral atoms. Every run is a single point at a structure that r²SCAN relaxed in our DFT code, in a cell that a learned potential had quenched. A defect's structure is a minimum from a search about one site. It needn't be the lowest there, nor its charge the stable one. The cell has one defect for about 100 O, and a uniform background cancels any charge. Its O are matched to the perfect film's by the least movement, which also names any vacant site, and a distance from the defect is from the nearest of that site and its H. The O K edge is the absorption of X-rays by one O's 1s electron, in the dipole approximation, as the mean of three polarisations. The cell is made self-consistent, without spin, with a whole 1s electron or half of one taken from that O and from the cell, in the meta-GGA r²SCAN or LAK. With that density held, the empty levels are found at four special k-points. A line's energy is its level, plus the cost in total energy of the whole hole in the same functional, plus one constant for each method, which puts crystalline ZnO's highest peak at 537.6 eV, the median of seven published spectra, which span 1.1 eV. Lines are Gaussians, 1 eV wide at half height, and there are no vibrations or excitations of a second electron. Everything is for 528 to 548 eV. The edge is where the cross-section first reaches 0.25 Mb, the mean energy is weighted by it, and a peak is a maximum that stands out by 3% of the highest. An initial-state shift is the depth of r²SCAN's 1s level with no hole, less the mean in the perfect cell. For that, the levels of the half of the atoms that lie furthest from the defect are aligned with the perfect cell's. The O is the hydroxyl's, or at a vacancy the one within 4 Å whose level the vacancy changes most, up or down. It's compared with the O at the same site of the perfect film. A film's spectrum would be the mean over all its O. The initial-state shifts aren't corrected for the charged defect's periodic images or background. At three sites in r²SCAN with a whole hole, a 3×3×3 mesh in place of the four k-points changed the cross-section by 1% on average, and moved the edge and peaks by at most 0.1 eV, though a faint peak can come or go. No larger cell was tried, and no second code has repeated a spectrum. Six measured peaks of crystalline β-Ga₂O₃, In₂O₃ and Mg(OH)₂ were compared with our nearest ones. On the scale that we had fixed beforehand, from the highest peaks of ZnO and MgO, r²SCAN's with a whole hole were 1.0 eV off on average, or 30% of the peaks' spacing, which misses our bar of 15%. That matched different peaks of MgO, so after seeing the spectra we set the scale here on ZnO alone. On it the miss is 0.5 eV (15%) with a whole hole in either functional, which is no fresh test. Half a hole does as well on the oxides, but gives no separate first peak in the hydroxide. The heights weren't checked, and we found no measured spectrum of a film like these or of a defect."], "members": [{"r²SCAN, whole hole": 533.39, "r²SCAN, half a hole": 533.23, "LAK, whole hole": 533.49}, {"member": "cell 1, site 167, O 120 (Ga2Zn)", "r²SCAN, whole hole": 534.11, "r²SCAN, half a hole": 534.22, "LAK, whole hole": 534.11}, {"member": "cell 1, site 82, O 90 (In3)", "r²SCAN, whole hole": 533.45, "LAK, whole hole": 533.55}, {"member": "cell 1, site 86, O 148 (InGa)", "r²SCAN, whole hole": 533.82, "r²SCAN, half a hole": 534.17, "LAK, whole hole": 533.78}, {"r²SCAN, whole hole": 534.59, "r²SCAN, half a hole": 534.75, "LAK, whole hole": 534.64}, {"member": "cell 2, site 132, O 101 (InGa)", "note": "Its form leaves a lasting rearrangement of the film.", "r²SCAN, whole hole": 533.31, "r²SCAN, half a hole": 533.64, "LAK, whole hole": 533.4}, {"member": "cell 2, site 158, O 151 (InGaZn)", "note": "Its form lies over another that a wider search found at its site.", "r²SCAN, whole hole": 533.65, "r²SCAN, half a hole": 533.7, "LAK, whole hole": 533.59}, {"member": "cell 2, site 93, O 93 (InGa)", "r²SCAN, whole hole": 533.81}, {"member": "cell 3, site 101, O 143 (In2Zn)", "r²SCAN, whole hole": 533.01, "r²SCAN, half a hole": 532.84, "LAK, whole hole": 533.1}, {"member": "cell 3, site 127, O 79 (Ga2)", "note": "Its form lies over another that a wider search found at its site.", "r²SCAN, whole hole": 533.97, "r²SCAN, half a hole": 534.2, "LAK, whole hole": 533.91}, {"member": "cell 3, site 137, O 171 (In2Ga)", "r²SCAN, whole hole": 533.77, "r²SCAN, half a hole": 533.77}, {"member": "cell 3, site 169, O 152 (In2Ga)", "r²SCAN, whole hole": 533.87, "r²SCAN, half a hole": 534.14, "LAK, whole hole": 533.9}, {"member": "cell 4, site 146, O 78 (Ga3)", "r²SCAN, whole hole": 534.46, "r²SCAN, half a hole": 535.07, "LAK, whole hole": 534.55}, {"member": "cell 4, site 163, O 108 (Ga2)", "note": "Its form leaves a lasting rearrangement of the film.", "r²SCAN, whole hole": 533.83, "r²SCAN, half a hole": 533.91, "LAK, whole hole": 533.91}, {"note": "Its form leaves a lasting rearrangement of the film."}, {"note": "Its form leaves a lasting rearrangement of the film.", "r²SCAN, whole hole": 533.77, "r²SCAN, half a hole": 533.7, "LAK, whole hole": 533.87}, {"member": "cell 5, site 104, O 120 (InGaZn)", "r²SCAN, whole hole": 533.36}, {"member": "cell 5, site 122, O 88 (InGa)", "r²SCAN, whole hole": 533.65, "r²SCAN, half a hole": 533.75, "LAK, whole hole": 533.75}, {"member": "cell 5, site 133, O 133 (InGaZn)", "r²SCAN, whole hole": 533.58, "r²SCAN, half a hole": 533.66, "LAK, whole hole": 533.61}, {"member": "cell 5, site 98, O 124 (In2Zn)", "note": "Its form leaves a lasting rearrangement of the film.", "r²SCAN, whole hole": 533.3, "r²SCAN, half a hole": 533.13, "LAK, whole hole": 533.39}, {"member": "cell 6, site 103, O 139 (InGa)", "r²SCAN, whole hole": 533.22, "r²SCAN, half a hole": 533.22, "LAK, whole hole": 533.31}, {"note": "Its form leaves a lasting rearrangement of the film.", "r²SCAN, whole hole": 533.26, "r²SCAN, half a hole": 533.36, "LAK, whole hole": 533.31}, {"member": "cell 6, site 147, O 154 (InGa2)", "note": "Its form leaves a lasting rearrangement of the film.", "r²SCAN, whole hole": 533.98, "r²SCAN, half a hole": 534.01, "LAK, whole hole": 534.07}, {"member": "cell 6, site 72, O 150 (Ga2)", "note": "Its form lies over another that a wider search found at its site.", "r²SCAN, whole hole": 534.17, "r²SCAN, half a hole": 534.6}, {"member": "cell 6, site 72, from a later search, O 150 (Ga2)", "note": "Its form leaves a lasting rearrangement of the film.", "r²SCAN, whole hole": 534.02, "r²SCAN, half a hole": 534.56}, {"member": "cell 7, site 124, O 92 (InGa)", "r²SCAN, whole hole": 533.71, "r²SCAN, half a hole": 533.84, "LAK, whole hole": 533.79}, {"note": "Its form leaves a lasting rearrangement of the film. Its form relaxes to another structure in HSE06."}, {"member": "cell 7, site 93, O 93 (In3)", "note": "Its form lies over another that a wider search found at its site.", "r²SCAN, half a hole": 533.39, "LAK, whole hole": 533.63}, {"member": "cell 7, site 93, from a later search, O 166 (In2Zn)", "r²SCAN, whole hole": 533.2, "r²SCAN, half a hole": 533.09, "LAK, whole hole": 533.19}, {"member": "cell 7, site 98, O 87 (InGa2)", "r²SCAN, whole hole": 533.81, "r²SCAN, half a hole": 533.83}, {"r²SCAN, whole hole": 534.27, "r²SCAN, half a hole": 534.53, "LAK, whole hole": 534.33}, {"member": "cell 8, site 137, O 84 (In3)", "r²SCAN, whole hole": 533.2, "r²SCAN, half a hole": 533.09, "LAK, whole hole": 533.31}, {"member": "cell 8, site 164, O 115 (InGa)", "r²SCAN, whole hole": 533.29, "r²SCAN, half a hole": 533.31, "LAK, whole hole": 533.35}]}, {"quantity": "the mean energy of a hydroxyl's O at charge +1, in eV", "methods_and_checks": ["Plane-wave PAW DFT in VASP 6.6.1, with the potentials In_d, Ga_d_GW, Zn, O and H, at 450 eV, in a periodic amorphous cell of about 72 metal atoms, made self-consistent at the one k-point (¼, ¼, ¼). Each run begins with a rough one in PBEsol, which in a charged cell gives a BRMIX warning, as it starts from neutral atoms. Every run is a single point at a structure that r²SCAN relaxed in our DFT code, in a cell that a learned potential had quenched. A defect's structure is a minimum from a search about one site. It needn't be the lowest there, nor its charge the stable one. The cell has one defect for about 100 O, and a uniform background cancels any charge. Its O are matched to the perfect film's by the least movement, which also names any vacant site, and a distance from the defect is from the nearest of that site and its H. The O K edge is the absorption of X-rays by one O's 1s electron, in the dipole approximation, as the mean of three polarisations. The cell is made self-consistent, without spin, with a whole 1s electron or half of one taken from that O and from the cell, in the meta-GGA r²SCAN or LAK. With that density held, the empty levels are found at four special k-points. A line's energy is its level, plus the cost in total energy of the whole hole in the same functional, plus one constant for each method, which puts crystalline ZnO's highest peak at 537.6 eV, the median of seven published spectra, which span 1.1 eV. Lines are Gaussians, 1 eV wide at half height, and there are no vibrations or excitations of a second electron. Everything is for 528 to 548 eV. The edge is where the cross-section first reaches 0.25 Mb, the mean energy is weighted by it, and a peak is a maximum that stands out by 3% of the highest. An initial-state shift is the depth of r²SCAN's 1s level with no hole, less the mean in the perfect cell. For that, the levels of the half of the atoms that lie furthest from the defect are aligned with the perfect cell's. The O is the hydroxyl's, or at a vacancy the one within 4 Å whose level the vacancy changes most, up or down. It's compared with the O at the same site of the perfect film. A film's spectrum would be the mean over all its O. The initial-state shifts aren't corrected for the charged defect's periodic images or background. At three sites in r²SCAN with a whole hole, a 3×3×3 mesh in place of the four k-points changed the cross-section by 1% on average, and moved the edge and peaks by at most 0.1 eV, though a faint peak can come or go. No larger cell was tried, and no second code has repeated a spectrum. Six measured peaks of crystalline β-Ga₂O₃, In₂O₃ and Mg(OH)₂ were compared with our nearest ones. On the scale that we had fixed beforehand, from the highest peaks of ZnO and MgO, r²SCAN's with a whole hole were 1.0 eV off on average, or 30% of the peaks' spacing, which misses our bar of 15%. That matched different peaks of MgO, so after seeing the spectra we set the scale here on ZnO alone. On it the miss is 0.5 eV (15%) with a whole hole in either functional, which is no fresh test. Half a hole does as well on the oxides, but gives no separate first peak in the hydroxide. The heights weren't checked, and we found no measured spectrum of a film like these or of a defect."], "members": [{"r²SCAN, whole hole": 539.3, "r²SCAN, half a hole": 539.92, "LAK, whole hole": 539.31}, {"member": "cell 1, site 167, O 120 (Ga2Zn)", "r²SCAN, whole hole": 539.93, "r²SCAN, half a hole": 540.68, "LAK, whole hole": 539.9}, {"member": "cell 1, site 82, O 90 (In3)", "r²SCAN, whole hole": 538.92, "r²SCAN, half a hole": 539.55, "LAK, whole hole": 538.92}, {"member": "cell 1, site 86, O 148 (InGa)", "r²SCAN, whole hole": 539.41, "r²SCAN, half a hole": 540.22, "LAK, whole hole": 539.4}, {"r²SCAN, whole hole": 539.86, "r²SCAN, half a hole": 540.65, "LAK, whole hole": 539.86}, {"member": "cell 2, site 132, O 101 (InGa)", "note": "Its form leaves a lasting rearrangement of the film.", "r²SCAN, whole hole": 539.64, "r²SCAN, half a hole": 540.39, "LAK, whole hole": 539.64}, {"member": "cell 2, site 158, O 151 (InGaZn)", "note": "Its form lies over another that a wider search found at its site.", "r²SCAN, whole hole": 539.09, "r²SCAN, half a hole": 539.73, "LAK, whole hole": 538.99}, {"member": "cell 2, site 93, O 93 (InGa)", "r²SCAN, whole hole": 539.54, "r²SCAN, half a hole": 540.29, "LAK, whole hole": 539.54}, {"member": "cell 3, site 101, O 143 (In2Zn)", "r²SCAN, half a hole": 540.13, "LAK, whole hole": 539.56}, {"member": "cell 3, site 127, O 79 (Ga2)", "note": "Its form lies over another that a wider search found at its site.", "r²SCAN, whole hole": 539.68, "r²SCAN, half a hole": 540.5, "LAK, whole hole": 539.64}, {"member": "cell 3, site 137, O 171 (In2Ga)", "r²SCAN, whole hole": 539.4, "LAK, whole hole": 539.4}, {"member": "cell 3, site 169, O 152 (In2Ga)", "r²SCAN, whole hole": 539.47, "r²SCAN, half a hole": 540.22, "LAK, whole hole": 539.47}, {"member": "cell 4, site 146, O 78 (Ga3)", "r²SCAN, whole hole": 539.51, "r²SCAN, half a hole": 540.37, "LAK, whole hole": 539.56}, {"member": "cell 4, site 163, O 108 (Ga2)", "note": "Its form leaves a lasting rearrangement of the film.", "r²SCAN, whole hole": 540.06, "r²SCAN, half a hole": 540.84, "LAK, whole hole": 540.09}, {"note": "Its form leaves a lasting rearrangement of the film."}, {"note": "Its form leaves a lasting rearrangement of the film.", "r²SCAN, whole hole": 539.46, "r²SCAN, half a hole": 540.21, "LAK, whole hole": 539.49}, {"member": "cell 5, site 104, O 120 (InGaZn)", "r²SCAN, whole hole": 539.17, "r²SCAN, half a hole": 539.84, "LAK, whole hole": 539.19}, {"member": "cell 5, site 122, O 88 (InGa)", "r²SCAN, whole hole": 539.94, "r²SCAN, half a hole": 540.62, "LAK, whole hole": 539.97}, {"member": "cell 5, site 133, O 133 (InGaZn)", "r²SCAN, whole hole": 539.34, "r²SCAN, half a hole": 540.1, "LAK, whole hole": 539.34}, {"member": "cell 5, site 98, O 124 (In2Zn)", "note": "Its form leaves a lasting rearrangement of the film.", "r²SCAN, whole hole": 539.23, "r²SCAN, half a hole": 539.87, "LAK, whole hole": 539.19}, {"member": "cell 6, site 103, O 139 (InGa)", "r²SCAN, whole hole": 539.17, "r²SCAN, half a hole": 539.92, "LAK, whole hole": 539.2}, {"note": "Its form leaves a lasting rearrangement of the film.", "r²SCAN, whole hole": 538.87, "LAK, whole hole": 538.85}, {"member": "cell 6, site 147, O 154 (InGa2)", "note": "Its form leaves a lasting rearrangement of the film.", "r²SCAN, whole hole": 540.13, "r²SCAN, half a hole": 540.87, "LAK, whole hole": 540.17}, {"member": "cell 6, site 72, O 150 (Ga2)", "note": "Its form lies over another that a wider search found at its site.", "r²SCAN, whole hole": 539.22, "r²SCAN, half a hole": 540.01, "LAK, whole hole": 539.17}, {"member": "cell 6, site 72, from a later search, O 150 (Ga2)", "note": "Its form leaves a lasting rearrangement of the film.", "r²SCAN, whole hole": 539.23, "r²SCAN, half a hole": 540.03, "LAK, whole hole": 539.19}, {"member": "cell 7, site 124, O 92 (InGa)", "r²SCAN, whole hole": 539.14, "r²SCAN, half a hole": 539.93, "LAK, whole hole": 539.13}, {"note": "Its form leaves a lasting rearrangement of the film. Its form relaxes to another structure in HSE06."}, {"member": "cell 7, site 93, O 93 (In3)", "note": "Its form lies over another that a wider search found at its site.", "r²SCAN, whole hole": 539.26, "r²SCAN, half a hole": 539.97, "LAK, whole hole": 539.27}, {"member": "cell 7, site 93, from a later search, O 166 (In2Zn)", "r²SCAN, whole hole": 539.79, "r²SCAN, half a hole": 540.4, "LAK, whole hole": 539.78}, {"member": "cell 7, site 98, O 87 (InGa2)", "r²SCAN, whole hole": 539.82, "r²SCAN, half a hole": 540.47, "LAK, whole hole": 539.87}, {"r²SCAN, whole hole": 539.27, "r²SCAN, half a hole": 540.06, "LAK, whole hole": 539.27}, {"member": "cell 8, site 137, O 84 (In3)", "r²SCAN, whole hole": 538.88, "r²SCAN, half a hole": 539.5, "LAK, whole hole": 538.87}, {"member": "cell 8, site 164, O 115 (InGa)", "r²SCAN, whole hole": 539.76, "r²SCAN, half a hole": 540.48, "LAK, whole hole": 539.78}]}, {"quantity": "the change from the perfect film in the edge of a hydroxyl's O at charge +1, in eV", "methods_and_checks": ["Plane-wave PAW DFT in VASP 6.6.1, with the potentials In_d, Ga_d_GW, Zn, O and H, at 450 eV, in a periodic amorphous cell of about 72 metal atoms, made self-consistent at the one k-point (¼, ¼, ¼). Each run begins with a rough one in PBEsol, which in a charged cell gives a BRMIX warning, as it starts from neutral atoms. Every run is a single point at a structure that r²SCAN relaxed in our DFT code, in a cell that a learned potential had quenched. A defect's structure is a minimum from a search about one site. It needn't be the lowest there, nor its charge the stable one. The cell has one defect for about 100 O, and a uniform background cancels any charge. Its O are matched to the perfect film's by the least movement, which also names any vacant site, and a distance from the defect is from the nearest of that site and its H. The O K edge is the absorption of X-rays by one O's 1s electron, in the dipole approximation, as the mean of three polarisations. The cell is made self-consistent, without spin, with a whole 1s electron or half of one taken from that O and from the cell, in the meta-GGA r²SCAN or LAK. With that density held, the empty levels are found at four special k-points. A line's energy is its level, plus the cost in total energy of the whole hole in the same functional, plus one constant for each method, which puts crystalline ZnO's highest peak at 537.6 eV, the median of seven published spectra, which span 1.1 eV. Lines are Gaussians, 1 eV wide at half height, and there are no vibrations or excitations of a second electron. Everything is for 528 to 548 eV. The edge is where the cross-section first reaches 0.25 Mb, the mean energy is weighted by it, and a peak is a maximum that stands out by 3% of the highest. An initial-state shift is the depth of r²SCAN's 1s level with no hole, less the mean in the perfect cell. For that, the levels of the half of the atoms that lie furthest from the defect are aligned with the perfect cell's. The O is the hydroxyl's, or at a vacancy the one within 4 Å whose level the vacancy changes most, up or down. It's compared with the O at the same site of the perfect film. A film's spectrum would be the mean over all its O. The initial-state shifts aren't corrected for the charged defect's periodic images or background. At three sites in r²SCAN with a whole hole, a 3×3×3 mesh in place of the four k-points changed the cross-section by 1% on average, and moved the edge and peaks by at most 0.1 eV, though a faint peak can come or go. No larger cell was tried, and no second code has repeated a spectrum. Six measured peaks of crystalline β-Ga₂O₃, In₂O₃ and Mg(OH)₂ were compared with our nearest ones. On the scale that we had fixed beforehand, from the highest peaks of ZnO and MgO, r²SCAN's with a whole hole were 1.0 eV off on average, or 30% of the peaks' spacing, which misses our bar of 15%. That matched different peaks of MgO, so after seeing the spectra we set the scale here on ZnO alone. On it the miss is 0.5 eV (15%) with a whole hole in either functional, which is no fresh test. Half a hole does as well on the oxides, but gives no separate first peak in the hydroxide. The heights weren't checked, and we found no measured spectrum of a film like these or of a defect."], "members": [{"r²SCAN, whole hole": 2.25, "r²SCAN, half a hole": 2.29, "LAK, whole hole": 2.38}, {"member": "cell 1, site 167, O 120 (Ga2Zn)", "r²SCAN, whole hole": 1.61, "LAK, whole hole": 1.67}, {"member": "cell 1, site 82, O 90 (In3)", "r²SCAN, whole hole": 2.33, "LAK, whole hole": 2.43}, {"member": "cell 1, site 86, O 148 (InGa)", "r²SCAN, whole hole": 2.0, "r²SCAN, half a hole": 2.31, "LAK, whole hole": 2.06}, {"r²SCAN, whole hole": 2.47, "r²SCAN, half a hole": 2.5, "LAK, whole hole": 2.56}, {"member": "cell 2, site 132, O 101 (InGa)", "note": "Its form leaves a lasting rearrangement of the film.", "r²SCAN, whole hole": 2.31, "r²SCAN, half a hole": 2.46, "LAK, whole hole": 2.43}, {"member": "cell 2, site 158, O 151 (InGaZn)", "note": "Its form lies over another that a wider search found at its site.", "r²SCAN, whole hole": 2.23, "r²SCAN, half a hole": 2.48, "LAK, whole hole": 2.24}, {"member": "cell 2, site 93, O 93 (InGa)", "r²SCAN, whole hole": 2.09, "r²SCAN, half a hole": 2.15, "LAK, whole hole": 2.19}, {"member": "cell 3, site 101, O 143 (In2Zn)", "r²SCAN, whole hole": 2.57, "r²SCAN, half a hole": 2.4, "LAK, whole hole": 2.67}, {"member": "cell 3, site 127, O 79 (Ga2)", "note": "Its form lies over another that a wider search found at its site.", "r²SCAN, whole hole": 1.79, "r²SCAN, half a hole": 1.81, "LAK, whole hole": 1.8}, {"member": "cell 3, site 137, O 171 (In2Ga)", "r²SCAN, whole hole": 1.52, "r²SCAN, half a hole": 1.6, "LAK, whole hole": 1.63}, {"member": "cell 3, site 169, O 152 (In2Ga)", "r²SCAN, whole hole": 2.19, "r²SCAN, half a hole": 2.48, "LAK, whole hole": 2.21}, {"member": "cell 4, site 146, O 78 (Ga3)", "r²SCAN, whole hole": 1.58, "r²SCAN, half a hole": 1.99, "LAK, whole hole": 1.63}, {"member": "cell 4, site 163, O 108 (Ga2)", "note": "Its form leaves a lasting rearrangement of the film.", "r²SCAN, whole hole": 2.06, "r²SCAN, half a hole": 2.13, "LAK, whole hole": 2.14}, {"note": "Its form leaves a lasting rearrangement of the film."}, {"note": "Its form leaves a lasting rearrangement of the film.", "r²SCAN, whole hole": 1.83, "r²SCAN, half a hole": 1.88, "LAK, whole hole": 1.96}, {"member": "cell 5, site 104, O 120 (InGaZn)", "r²SCAN, half a hole": 2.01, "LAK, whole hole": 2.02}, {"member": "cell 5, site 122, O 88 (InGa)", "r²SCAN, whole hole": 2.25, "r²SCAN, half a hole": 2.38, "LAK, whole hole": 2.41}, {"member": "cell 5, site 133, O 133 (InGaZn)", "r²SCAN, whole hole": 2.04, "r²SCAN, half a hole": 2.34, "LAK, whole hole": 2.11}, {"member": "cell 5, site 98, O 124 (In2Zn)", "note": "Its form leaves a lasting rearrangement of the film.", "r²SCAN, whole hole": 1.78, "r²SCAN, half a hole": 1.83, "LAK, whole hole": 1.93}, {"member": "cell 6, site 103, O 139 (InGa)", "r²SCAN, whole hole": 1.7}, {"note": "Its form leaves a lasting rearrangement of the film.", "r²SCAN, whole hole": 1.57, "r²SCAN, half a hole": 1.61, "LAK, whole hole": 1.66}, {"member": "cell 6, site 147, O 154 (InGa2)", "note": "Its form leaves a lasting rearrangement of the film.", "r²SCAN, whole hole": 2.11, "r²SCAN, half a hole": 2.11, "LAK, whole hole": 2.19}, {"member": "cell 6, site 72, O 150 (Ga2)", "note": "Its form lies over another that a wider search found at its site.", "r²SCAN, whole hole": 1.59, "r²SCAN, half a hole": 1.78, "LAK, whole hole": 1.4}, {"member": "cell 6, site 72, from a later search, O 150 (Ga2)", "note": "Its form leaves a lasting rearrangement of the film.", "r²SCAN, whole hole": 1.43, "r²SCAN, half a hole": 1.74, "LAK, whole hole": 1.31}, {"member": "cell 7, site 124, O 92 (InGa)", "r²SCAN, half a hole": 2.01, "LAK, whole hole": 1.97}, {"note": "Its form leaves a lasting rearrangement of the film. Its form relaxes to another structure in HSE06."}, {"member": "cell 7, site 93, O 93 (In3)", "note": "Its form lies over another that a wider search found at its site.", "r²SCAN, whole hole": 2.24, "r²SCAN, half a hole": 2.29, "LAK, whole hole": 2.38}, {"member": "cell 7, site 93, from a later search, O 166 (In2Zn)", "r²SCAN, whole hole": 1.66, "r²SCAN, half a hole": 1.64, "LAK, whole hole": 1.71}, {"member": "cell 7, site 98, O 87 (InGa2)", "r²SCAN, whole hole": 1.78, "LAK, whole hole": 1.88}, {"r²SCAN, whole hole": 1.93, "r²SCAN, half a hole": 2.16, "LAK, whole hole": 2.0}, {"member": "cell 8, site 137, O 84 (In3)", "r²SCAN, whole hole": 2.03, "r²SCAN, half a hole": 2.0, "LAK, whole hole": 2.21}, {"member": "cell 8, site 164, O 115 (InGa)", "r²SCAN, whole hole": 1.22, "r²SCAN, half a hole": 1.33, "LAK, whole hole": 1.34}]}, {"quantity": "the change from the perfect film in the mean energy of a hydroxyl's O at charge +1, in eV", "methods_and_checks": ["Plane-wave PAW DFT in VASP 6.6.1, with the potentials In_d, Ga_d_GW, Zn, O and H, at 450 eV, in a periodic amorphous cell of about 72 metal atoms, made self-consistent at the one k-point (¼, ¼, ¼). Each run begins with a rough one in PBEsol, which in a charged cell gives a BRMIX warning, as it starts from neutral atoms. Every run is a single point at a structure that r²SCAN relaxed in our DFT code, in a cell that a learned potential had quenched. A defect's structure is a minimum from a search about one site. It needn't be the lowest there, nor its charge the stable one. The cell has one defect for about 100 O, and a uniform background cancels any charge. Its O are matched to the perfect film's by the least movement, which also names any vacant site, and a distance from the defect is from the nearest of that site and its H. The O K edge is the absorption of X-rays by one O's 1s electron, in the dipole approximation, as the mean of three polarisations. The cell is made self-consistent, without spin, with a whole 1s electron or half of one taken from that O and from the cell, in the meta-GGA r²SCAN or LAK. With that density held, the empty levels are found at four special k-points. A line's energy is its level, plus the cost in total energy of the whole hole in the same functional, plus one constant for each method, which puts crystalline ZnO's highest peak at 537.6 eV, the median of seven published spectra, which span 1.1 eV. Lines are Gaussians, 1 eV wide at half height, and there are no vibrations or excitations of a second electron. Everything is for 528 to 548 eV. The edge is where the cross-section first reaches 0.25 Mb, the mean energy is weighted by it, and a peak is a maximum that stands out by 3% of the highest. An initial-state shift is the depth of r²SCAN's 1s level with no hole, less the mean in the perfect cell. For that, the levels of the half of the atoms that lie furthest from the defect are aligned with the perfect cell's. The O is the hydroxyl's, or at a vacancy the one within 4 Å whose level the vacancy changes most, up or down. It's compared with the O at the same site of the perfect film. A film's spectrum would be the mean over all its O. The initial-state shifts aren't corrected for the charged defect's periodic images or background. At three sites in r²SCAN with a whole hole, a 3×3×3 mesh in place of the four k-points changed the cross-section by 1% on average, and moved the edge and peaks by at most 0.1 eV, though a faint peak can come or go. No larger cell was tried, and no second code has repeated a spectrum. Six measured peaks of crystalline β-Ga₂O₃, In₂O₃ and Mg(OH)₂ were compared with our nearest ones. On the scale that we had fixed beforehand, from the highest peaks of ZnO and MgO, r²SCAN's with a whole hole were 1.0 eV off on average, or 30% of the peaks' spacing, which misses our bar of 15%. That matched different peaks of MgO, so after seeing the spectra we set the scale here on ZnO alone. On it the miss is 0.5 eV (15%) with a whole hole in either functional, which is no fresh test. Half a hole does as well on the oxides, but gives no separate first peak in the hydroxide. The heights weren't checked, and we found no measured spectrum of a film like these or of a defect."], "members": [{"r²SCAN, whole hole": 1.04, "r²SCAN, half a hole": 1.59, "LAK, whole hole": 1.05}, {"member": "cell 1, site 167, O 120 (Ga2Zn)", "r²SCAN, whole hole": 0.9, "r²SCAN, half a hole": 1.29, "LAK, whole hole": 0.94}, {"member": "cell 1, site 82, O 90 (In3)", "r²SCAN, whole hole": 1.06, "r²SCAN, half a hole": 1.56, "LAK, whole hole": 1.05}, {"member": "cell 1, site 86, O 148 (InGa)", "r²SCAN, whole hole": 0.66, "r²SCAN, half a hole": 1.11, "LAK, whole hole": 0.67}, {"r²SCAN, whole hole": 1.11, "r²SCAN, half a hole": 1.5, "LAK, whole hole": 1.13}, {"member": "cell 2, site 132, O 101 (InGa)", "note": "Its form leaves a lasting rearrangement of the film.", "r²SCAN, whole hole": 1.58, "r²SCAN, half a hole": 2.03, "LAK, whole hole": 1.65}, {"member": "cell 2, site 158, O 151 (InGaZn)", "note": "Its form lies over another that a wider search found at its site.", "r²SCAN, whole hole": 0.68, "LAK, whole hole": 0.66}, {"member": "cell 2, site 93, O 93 (InGa)", "r²SCAN, half a hole": 1.31, "LAK, whole hole": 0.88}, {"member": "cell 3, site 101, O 143 (In2Zn)", "r²SCAN, whole hole": 1.12, "r²SCAN, half a hole": 1.55, "LAK, whole hole": 1.16}, {"member": "cell 3, site 127, O 79 (Ga2)", "note": "Its form lies over another that a wider search found at its site.", "r²SCAN, whole hole": 0.8, "r²SCAN, half a hole": 1.19, "LAK, whole hole": 0.81}, {"member": "cell 3, site 137, O 171 (In2Ga)", "r²SCAN, whole hole": 1.15, "r²SCAN, half a hole": 1.54, "LAK, whole hole": 1.14}, {"member": "cell 3, site 169, O 152 (In2Ga)", "r²SCAN, half a hole": 1.29, "LAK, whole hole": 0.85}, {"member": "cell 4, site 146, O 78 (Ga3)", "r²SCAN, whole hole": 0.52, "r²SCAN, half a hole": 0.89}, {"member": "cell 4, site 163, O 108 (Ga2)", "note": "Its form leaves a lasting rearrangement of the film.", "r²SCAN, half a hole": 1.95, "LAK, whole hole": 1.55}, {"note": "Its form leaves a lasting rearrangement of the film."}, {"note": "Its form leaves a lasting rearrangement of the film.", "r²SCAN, whole hole": 0.82, "r²SCAN, half a hole": 1.23, "LAK, whole hole": 0.87}, {"member": "cell 5, site 104, O 120 (InGaZn)", "r²SCAN, whole hole": 0.52, "r²SCAN, half a hole": 0.97, "LAK, whole hole": 0.55}, {"member": "cell 5, site 122, O 88 (InGa)", "r²SCAN, whole hole": 1.31, "r²SCAN, half a hole": 1.79}, {"member": "cell 5, site 133, O 133 (InGaZn)", "r²SCAN, whole hole": 0.99, "LAK, whole hole": 0.99}, {"member": "cell 5, site 98, O 124 (In2Zn)", "note": "Its form leaves a lasting rearrangement of the film.", "r²SCAN, whole hole": 0.82, "r²SCAN, half a hole": 1.27, "LAK, whole hole": 0.83}, {"member": "cell 6, site 103, O 139 (InGa)", "r²SCAN, whole hole": 0.72, "r²SCAN, half a hole": 1.18, "LAK, whole hole": 0.76}, {"note": "Its form leaves a lasting rearrangement of the film.", "r²SCAN, whole hole": 0.72, "r²SCAN, half a hole": 1.22, "LAK, whole hole": 0.73}, {"member": "cell 6, site 147, O 154 (InGa2)", "note": "Its form leaves a lasting rearrangement of the film.", "r²SCAN, whole hole": 1.34, "r²SCAN, half a hole": 1.68}, {"member": "cell 6, site 72, O 150 (Ga2)", "note": "Its form lies over another that a wider search found at its site.", "r²SCAN, whole hole": 0.69, "r²SCAN, half a hole": 0.93, "LAK, whole hole": 0.66}, {"member": "cell 6, site 72, from a later search, O 150 (Ga2)", "note": "Its form leaves a lasting rearrangement of the film.", "r²SCAN, whole hole": 0.7, "r²SCAN, half a hole": 0.94, "LAK, whole hole": 0.67}, {"member": "cell 7, site 124, O 92 (InGa)", "r²SCAN, whole hole": 0.42, "r²SCAN, half a hole": 0.95, "LAK, whole hole": 0.44}, {"note": "Its form leaves a lasting rearrangement of the film. Its form relaxes to another structure in HSE06."}, {"member": "cell 7, site 93, O 93 (In3)", "note": "Its form lies over another that a wider search found at its site.", "r²SCAN, whole hole": 0.95, "LAK, whole hole": 0.99}, {"member": "cell 7, site 93, from a later search, O 166 (In2Zn)", "r²SCAN, half a hole": 1.81, "LAK, whole hole": 1.42}, {"member": "cell 7, site 98, O 87 (InGa2)", "r²SCAN, half a hole": 1.43, "LAK, whole hole": 1.14}, {"r²SCAN, whole hole": 0.85, "r²SCAN, half a hole": 1.25}, {"member": "cell 8, site 137, O 84 (In3)", "r²SCAN, whole hole": 1.05, "r²SCAN, half a hole": 1.51}, {"member": "cell 8, site 164, O 115 (InGa)", "r²SCAN, half a hole": 1.39, "LAK, whole hole": 0.98}]}]}